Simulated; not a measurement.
{"formula": "CrB", "space_group": "Cmcm", "property": "relaxed structure and ground state", "method": {"name": "LAK", "program": "VASP 6.6.1", "in_general": "The crystal is relaxed with density functional theory in VASP, a plane-wave PAW code, using LAK, a meta-GGA functional, with spin. DFT starts from a learned potential's guess (PET-MAD or PET-OMat) where that lies near the starting structure, and from the starting structure too where the guess goes far. A few collinear magnetic orders are tried wherever a moment survives, and the relaxation keeps the starting symmetry unless such an order lowers it. All this is at 0 K, for perfectly ordered crystals, without zero-point energy, spin–orbit coupling, a Hubbard U or long-range dispersion forces. VASP gives the energies, forces and stresses, and our own optimiser moves the atoms and the cell, with the stress corrected for the finite cutoff."}, "caution": "Some of these results are doubtful; see the notes after them.", "structure": {"cell": {"a": 2.962, "b": 7.899, "c": 2.946}, "sites": [["Cr", "4c", 0, 0.1451, 0.25], ["B", "4c", 0, 0.4363, 0.25]], "relaxed_in": "LAK", "starting_structure": "a measured one from the Crystallography Open Database", "before_relaxation": {"space_group": "Cmcm", "cell": {"a": 2.969, "b": 7.858, "c": 2.932}, "sites": [["Cr", "4c", 0, 0.1445, 0.25], ["B", "4c", 0, 0.435, 0.25]]}}, "values": {"volume_Å3_per_atom": 8.62, "density_g_per_cm3": 6.05, "formation_energy_eV_per_atom": -0.281, "band_gap_eV": 0.0, "magnetic_order": "antiferromagnetic", "net_spin_moment_μB_per_formula_unit": 0.0, "largest_atomic_spin_moment_μB": 1.16}, "measured": ["Measured at an unlisted temperature: a = 2.969 Å, b = 7.858 Å and c = 2.932 Å (Wyckoff, Crystal Structures, volume 1, 1963; COD 9008948). The relaxed volume is 0.8% larger. In the measured cell, the relaxed fractional coordinates put every atom within 0.01 Å of its measured place."], "notes_on_the_results": {"notes": ["Relaxed CrB: space group Cmcm, 4 atoms in the primitive cell, 8.62 Å³ per atom, 6.05 g/cm³", "Neighbours: Cr has 7 B (4 at 2.19, 2 at 2.22 and 1 at 2.30 Å) and 10 Cr at 2.67 to 2.96 Å. B has 2 B at 1.78 Å (111° apart) and 7 Cr (4 at 2.19, 2 at 2.22 and 1 at 2.30 Å).", "Formation energy: −0.281 eV per atom, from antiferromagnetic bcc Cr (space group Im-3m) and α-rhombohedral B (space group R-3m).", "Magnetism: antiferromagnetic, with no net moment. Spins are opposed in half of the Cr–Cr pairs at 2.67 Å and in half at 2.72 Å. The moments within atomic spheres, whose radii are about 0.4 of each atom's shortest bond and so grow with it, are Cr ±1.16 and ±1.06; B ±0.04 and 0.00 μB.", "This is the lowest state found from 17 collinear starts. On the structure relaxed from parallel spins, rougher runs with fewer k-points give the states these energies in meV per Cr, by the share of Cr–Cr pairs that are opposed: this order (half at 2.64 Å, 3/4 at 2.93 Å and 1/4 at 4.19 Å), −35; half at 2.64 Å, half at 2.93 Å and none at 4.19 Å (0.8 μB on Cr), −26; half at 2.64 Å, all at 2.93 Å and half at 4.19 Å, −20; half at 2.64 Å, half at 2.93 Å and all at 4.19 Å (0.6 μB on Cr), −9.4; all at 2.64 Å, none at 2.93 Å and all at 4.19 Å (0.4 μB on Cr), −1.7; parallel (0.2 μB on Cr), 0. With each relaxed and with the full k-points, this state lies 44 meV per Cr below the state without moments. The list leaves out further states, from −1.3 up.", "This order shifts atoms by up to 0.01 Å, which is averaged out in the structure above.", "Band gap (LAK): none, so it is a metal. The density of states at the Fermi level, averaged over about 0.1 eV, is 0.46 per eV per atom."]}, "run_times": {"this_calculation": ["VASP, LAK single point, 20 runs (light settings): from 27 s (4 atoms, 144 k-points, spin-polarised) to 11 min (8 atoms, 336 k-points, spin-polarised) on 4 vCPUs, summing to 66 min.", "VASP, LAK single point, 7 runs (spin-polarised): from 2.6 min (8 atoms, 288 k-points, light settings) to 45 min (16 atoms, 192 k-points, light settings) on 16 vCPUs, summing to 2.1 h.", "VASP, LAK single point, 2 runs (spin-polarised): 36 min (8 atoms, 2,304 k-points) and 76 min (16 atoms, 1,152 k-points) on 32 vCPUs (AMD EPYC).", "The learned potential PET-OMat, finite-difference Hessian to precondition DFT's relaxation, 20 runs: from 7 s to 12 s (both of those: 4 atoms) on 4 vCPUs, summing to 3.3 min.", "VASP, LAK relaxation, 14 runs (spin-polarised): from 2.0 min (4 atoms, 576 k-points, 3 steps) to 24 min (8 atoms, 294 k-points, 7 steps) on 16 vCPUs, summing to 2.1 h.", "VASP, LAK relaxation, 5 runs (spin-polarised): from 18 min (8 atoms, 720 k-points, 3 steps) to 3.7 h (16 atoms, 1,152 k-points, 4 steps) on 32 vCPUs, summing to 6.1 h.", "VASP, LAK relaxation (4 atoms, 576 k-points, 3 steps): 93 s on 4 vCPUs (Intel Xeon).", "VASP, LAK single point with band energies (16 atoms, 1,152 k-points, bands at 434 k-points, spin-polarised): 2.2 h on 32 vCPUs (Intel Xeon).", "Together these used 398 vCPU-hours."]}}